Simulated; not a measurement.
{"formula": "Y12Pd6Al", "space_group": "Im-3", "property": "orbital make-up of the electronic states", "method": {"name": "r²SCAN, with Löwdin's projections of the states", "program": "our DFT code", "known_error": "In our tests on 61 crystals, our DFT code and VASP agreed within 0.05 eV on a centre and 1 point on a share nine times in ten, but another choice of orbitals often changes a share by 10 to 60% of itself, and typically moves a centre by 0.1 eV, or by 0.3 for an early metal's d and 0.7 for a metal's p."}, "notes": ["Our DFT code projects the states on free atoms' orbitals, made orthogonal by Löwdin's method, and our own script averages over energy, so counts and shares are approximate.", "A shell's centre is the mean energy of the middle 80% of its filled states, over all its element's atoms, and its marks are the means around their 10% and 90% points. Its count includes its share of the bonds, so a formally empty shell has one too.", "Energies are from the Fermi level, and states are counted down to −12 eV, or −17 for Y 4d and Al 3p. A shell may have gaps between its marks, so its centre is a mean and needn't be a level. Weight in a distant band can pull a mark far out, and the centre too.", "Densities of states are of both spins, and are converged to about 5%, except beside narrow peaks and in dips. Those at the Fermi level are averaged over about 0.1 eV, so beside a steep edge they take in its tail.", "The rest of the states lies in shells that aren't named, such as most elements' outer s, or in no orbital, as between the atoms. Most metals' empty p shells aren't projected on, so their neighbours' counts and shares take in part of that weight.", "The d shell of Y is wide enough to take in part of the neighbours' states, so its weight in the filled states and at the Fermi level can be too high."], "structure": {"cell": {"a": 9.945}, "sites": [["Y", "24g", 0, 0.1822, 0.2973], ["Pd", "12e", 0.1369, 0, 0.5], ["Al", "2a", 0, 0, 0]], "relaxed_in": "r²SCAN", "starting_structure": "a calculated one from the Alexandria database"}, "values": {"filled_shells": {"Y 4d": {"electrons_per_atom": 1.9, "centre_eV": -1.52, "lower_mark_eV": -3.9, "upper_mark_eV": -0.2}, "Pd 4d": {"electrons_per_atom": 9.3, "centre_eV": -3.57, "lower_mark_eV": -4.3, "upper_mark_eV": -2.7}, "Al 3p": {"electrons_per_atom": 2.7, "centre_eV": -1.43, "lower_mark_eV": -3.0, "upper_mark_eV": -0.5}}, "states_at_the_fermi_level_per_eV_per_atom": 0.78, "mean_states_per_eV_per_atom_in_ranges_from_the_fermi_level": {"−1.5 to 0 eV": 0.72, "−0.3 to 0 eV": 1.06, "0 to 0.3 eV": 0.59, "0 to 1.5 eV": 0.97}, "shares_at_the_fermi_level_percent": {"Y 4d": 77, "Pd 4d": 3, "Al 3p": 1, "the rest": 19}, "states_at_the_fermi_level_per_eV_per_atom_of_its_element": {"Y 4d": 0.94, "Pd 4d": 0.066, "Al 3p": 0.22}}, "ground_state": {"method": "r²SCAN", "program": "our DFT code", "energy_above_hull_meV_per_atom": 25, "magnetic_order": "none"}, "notes_on_the_results": {"notes": ["Within 1.5 eV of the Fermi level the density of states, per eV and atom and averaged over about 0.1 eV, is highest (1.50) at +0.95 eV. Within 1.5 eV of the Fermi level it is lowest (0.34) at +0.45 eV."]}, "run_times": {"this_property": ["Our DFT code, r²SCAN single point with density of states (19 atoms, 5×5×5 k-mesh, 10×10×10 k-mesh for the density of states): 36 s on 16 vCPUs (AMD EPYC)."]}}